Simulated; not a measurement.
{"formula": "VFe3Ir12", "space_group": "P4/mmm", "property": "altermagnetism and spin splitting", "method": {"name": "r²SCAN", "program": "dft", "known_error": "Its classing of a given order agreed with a second analysis for all 137 antiferromagnets in our tests, so it is as sure as the calculated order and structure."}, "notes": ["The values leave out spin–orbit coupling.", "The remaining notes are on the crystal's structure and ground state.", "r²SCAN puts the magnetic metals Cr, Fe and Co too low in energy beside many of their compounds, so one that has been made can seem unstable, most of all where that element is among its competing phases.", "r²SCAN can give a metal moments that are too large, or that the real one lacks, and can choose the wrong order."], "caution": "The crystal's structure or ground state is in some doubt; see the notes after the results.", "values": {"is_altermagnet": false, "largest_spin_moment_within_a_sphere_μB": 3.26}, "structure": {"cell": {"a": 3.804, "c": 15.263}, "sites": [["V", "1a", 0, 0, 0], ["Fe", "1b", 0, 0, 0.5], ["Fe", "2g", 0, 0, 0.2519], ["Ir", "1c", 0.5, 0.5, 0], ["Ir", "1d", 0.5, 0.5, 0.5], ["Ir", "2h", 0.5, 0.5, 0.2492], ["Ir", "4i", 0, 0.5, 0.1231], ["Ir", "4i", 0, 0.5, 0.375]], "relaxed_in": "r²SCAN", "starting_structure": "a calculated one from the Alexandria database"}, "ground_state": {"method": "r²SCAN", "program": "dft", "energy_above_hull_meV_per_atom": 20, "magnetic_order": "antiferromagnetic"}, "notes_on_the_results": {"notes": ["In the calculated order, spins are opposed in all of the Fe1–Fe2 pairs at 3.79 Å and in half of the Fe1–Fe1 pairs at 3.80 Å. An element's sites are numbered as they come in the structure. The real crystal's pattern can be another.", "It isn't an altermagnet, since a translation takes one spin's atoms to the other's, which makes the two spins' bands the same at every k-point. None of the orders that were searched is one.", "The remaining notes are on the crystal's structure and ground state.", "In its magnetic order, a distortion strains the crystal by up to 0.3%, which is averaged out in the structure that is given."]}}